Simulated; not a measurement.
{"formula": "LaNi3As2", "space_group": "C2/m", "property": "relaxed structure and formation energy", "method": {"name": "r²SCAN", "program": "dft", "known_error": "On compounds other than oxides and halides in our tests, it missed measured formation enthalpies by 0.06 eV per atom and volumes by 1.6% on average. Its competing phases and elements may have used any of our builds. Put on one zero, their energies agreed within 0.13 meV per atom in nine of ten, but about one magnetic run in fifty ended in another state."}, "notes": ["A learned potential took the relaxation's first steps, and DFT finished it. No distortion of lower symmetry was looked for, except any that an order of spins or orbitals brings, so the crystal may be unstable against one.", "The hull is built from a list of measured and predicted phases of these elements, in the same method. Most of those were relaxed by a learned potential and then loosely by DFT, which in a few left the potential's cell as it was.", "In our tests the cohesive energies of 22 transition metals missed by 0.4 eV per atom on average, and a compound carries its elements' errors in proportion.", "The states at the Fermi level are averaged over about 0.1 eV.", "A label such as Ni1 counts that element's sites, in the structure's order.", "The formation energy is relative to double hcp La, ferromagnetic fcc Ni and black As (not its usual form).", "Our list of phases has no other structure of this formula, so none was compared."], "structure": {"cell": {"a": 15.1, "b": 3.938, "c": 7.186, "beta": 114.63}, "sites": [["La", "4i", 0.1493, 0, 0.0687], ["Ni", "4i", 0.0399, 0, 0.385], ["Ni", "4i", 0.3118, 0, 0.5509], ["Ni", "4i", 0.4076, 0, 0.3441], ["As", "4i", 0.1892, 0, 0.6716], ["As", "4i", 0.4758, 0, 0.7876]], "relaxed_in": "r²SCAN", "before_relaxation": {"source": "a calculated one from the Alexandria database", "space_group": "C2/m", "cell": {"a": 15.171, "b": 3.966, "c": 7.216, "beta": 114.81}, "sites": [["La", "4i", 0.1501, 0, 0.0702], ["Ni", "4i", 0.0397, 0, 0.3822], ["Ni", "4i", 0.3123, 0, 0.5504], ["Ni", "4i", 0.4075, 0, 0.3395], ["As", "4i", 0.1892, 0, 0.6737], ["As", "4i", 0.4764, 0, 0.7955]]}}, "values": {"formation_energy_eV_per_atom": -0.714, "energy_above_hull_meV_per_atom": 65, "cohesive_energy_eV_per_atom": 4.65, "band_gap_eV": 0.0, "states_at_fermi_level_per_eV_per_atom": 0.8, "unenhanced_sommerfeld_coefficient_mJ_per_K2_per_mol_of_atoms": 1.88, "density_g_per_cm3": 7.95, "volume_Å3_per_atom": 16.18, "magnetic_order": "none", "dimensions_of_bonding": 3, "is_polar": false, "nearest_neighbours_Å": {"Ni–As": 2.29, "La–As": 3.08}, "neighbours": {"La": "7 As at 3.08 to 3.23 Å, 8 Ni at 3.22 to 3.56 Å and 2 La at 3.94 Å [1 more As at 4.12 Å]", "Ni1": "3 As (2 at 2.29 and 1 at 2.34 Å), 7 Ni at 2.42 to 2.87 Å and 2 La at 3.32 Å", "Ni2": "4 As (2 at 2.35 and 2 at 2.53 Å), 5 Ni (1 at 2.47, 2 at 2.60 and 2 at 2.87 Å) and 3 La (2 at 3.22 and 1 at 3.31 Å) [NiAs₄ tetrahedron, angles 101 to 119°]", "Ni3": "3 As (1 at 2.32 and 2 at 2.43 Å), 6 Ni at 2.47 to 2.76 Å and 3 La (2 at 3.36 and 1 at 3.56 Å) [1 more As at 2.91 Å]", "As1": "6 Ni at 2.34 to 2.53 Å and 3 La (2 at 3.08 and 1 at 3.15 Å)", "As2": "4 Ni (2 at 2.29, 1 at 2.32 and 1 at 2.35 Å), 1 As at 2.83 Å and 4 La (2 at 3.18 and 2 at 3.23 Å)"}, "lowest_mixture_of_other_formulas": [{"formula": "LaNi5As3", "space_group": "Cmcm", "share_of_atoms": 0.75, "formation_energy_eV_per_atom": -0.63, "structure_is_by_analogy": true}, {"formula": "LaAs", "space_group": "Fm-3m", "share_of_atoms": 0.167, "formation_energy_eV_per_atom": -1.838, "structure_is_from": "the Materials Project"}, {"formula": "Ni", "share_of_atoms": 0.083}], "energy_above_that_mixture_meV_per_atom": 65}, "notes_on_the_results": {"notes": ["Through its 7 As, La shares faces with 3 La, edges with 4 La and 8 Ni, and corners with 18 Ni. Through its 3 As, Ni1 shares edges with 2 La and 2 Ni, and corners with 7 La and 7 Ni (Ni–As–Ni 67 to 119°). Through its 4 As, Ni2 shares edges with 3 La and 5 Ni, and corners with 7 La and 8 Ni (Ni–As–Ni 102 to 139°). Through its 3 As, Ni3 shares edges with 3 La and 1 Ni, and corners with 4 La and 11 Ni (Ni–As–Ni 67 to 139°).", "The LaNi₅As₃ in the mixture lies 20 meV per atom below a measured form, which is in space group Pnma (COD 7222508).", "The relaxed crystal is itself among the listed phases, one from Alexandria.", "No lower state came from starting with parallel or opposed spins."]}, "run_times": {"relaxation_and_ground_state": ["The learned potential PET-OMat, first guess at the structure, which DFT may not use (12 atoms): 13 s on 4 vCPUs (AMD EPYC).", "r²SCAN single point, 2 runs (12 atoms): 20 s (200 k-points, light settings) and 33 s (48 k-points, spin-polarised) on 4 vCPUs (AMD EPYC).", "r²SCAN single point, 10 runs (12 atoms): from 11 s to 21 s (both of those: 200 k-points, spin-polarised, light settings) on 16 vCPUs (AMD EPYC), summing to 2.8 min.", "r²SCAN relaxation (12 atoms, 192 k-points, 6 steps): 17 s on 16 vCPUs (AMD EPYC).", "r²SCAN single point with band energies (12 atoms, 240 k-points, bands at 386 k-points): 28 s on 16 vCPUs (AMD EPYC).", "Together these used 60 vCPU-minutes."]}}